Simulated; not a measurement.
{"material": "amorphous SiO₂/largely crystalline HfO₂ with an oxide layer of 50% Be and 50% Zr", "family": "dipole layers between amorphous silica and largely crystalline hafnia", "design": {"dopant": "Zr", "codopant": "Be", "share": 50}, "added_cations_1e14_per_cm2": {"Be": 3.63, "Zr": 3.63}, "method": "Learned potentials made this structure. NEP89 quenched the two films, and PET-MAD relaxed them, and then, with every mass set to 25 u, melted the middle of the stack at 5000 K, held it at 3200 K for 4.5 ps, cooled it to 1400 K in 9 ps and then to 100 K, and relaxed it. r²SCAN at 500 eV (PAW, Γ point, dipole correction) then relaxed it for up to 12 steps, towards 0.12 eV/Å. Atoms tagged 0 stayed where the potentials put them, and those tagged 2 moved as one body. The undoped stacks' and crystalline oxides' values were calculated beforehand in the DFT code, with the same PAW files. A threshold shift is the vacuum step of a blank, which is the same stack with a layer of HfO₂, less this stack's.", "check_against_measurements": "This method missed its check: for six elements, differences between mean shifts were 0.32 V off, where 0.25 was allowed and predicting no change gives 0.44. That supports a large change's direction, and not its size. The other quantities are unchecked. No measured shift was compared for Be. No measured shift was compared for Zr.", "limits": "There is no silicon channel, gate metal or fixed charge, and the layer was put at the interface by hand. The potentials have no explicit long-range electrostatics. PET-MAD's energies favour large dipoles more than r²SCAN's do, so it probably exaggerates differences between layers. The slab's free faces can set its gap. The melt's height is fixed by an assumed volume for each oxide, which the added thickness mostly repeats.", "note": "This is one small glass. Its step scatters from glass to glass by 0.6 to 1.2 V, depending on the layer, so only the mean of many is a prediction. A state's shares are as the DFT code divides it among the atoms, and another division would give other shares.", "zero_of_the_shifts": "The blank only adds HfO₂ to HfO₂, which should shift nothing, yet its vacuum step lies 0.26 ± 0.05 V from that of the stack with no layer, for an unknown cause. So the zero of these shifts is unsure by about that much, and those from the blank were mostly more negative than the measured ones.", "threshold_shift_of_all_cells_V": {"mean": 0.034, "standard_error": 0.067, "cells": 128, "mean_from_the_stack_with_no_layer": 0.299}, "r2SCAN": {"vacuum_step_hafnia_less_silica_eV": -1.563, "slab_gap_eV": 4.129, "highest_filled_state_shares": {"O": 0.95, "Si": 0.0, "Hf": 0.03, "Be": 0.01, "Zr": 0.01}, "lowest_empty_state_shares": {"O": 0.42, "Si": 0.0, "Hf": 0.57, "Be": 0.0, "Zr": 0.01}, "threshold_shift_V": 0.473, "largest_force_left_eV_per_angstrom": 0.077, "dopants": {"Be": {"effective_coordination_number": 3.44, "oxygen_bond_angstrom": 1.586, "share_of_its_oxygens_on_Si": 0.29, "share_of_its_oxygens_on_Hf": 0.71}, "Zr": {"effective_coordination_number": 5.54, "oxygen_bond_angstrom": 2.096, "share_of_its_oxygens_on_Si": 0.05, "share_of_its_oxygens_on_Hf": 0.9}}, "Si_O_Si_bridges": 43, "oxygens_on_one_Si": 10, "O_O_bonds": 0}, "structure_from_the_learned_potentials": {"cell_angstrom": [10.5, 10.5, 28.0], "elements": "O O O Si O O Si Si O O O O O O Si O O Si Si O O O Si O O Si Si Si Si O O O Si Si O O O O O O O O O Si O Si O O O O O O Si Si Si O Si O Si O Si O O Si O Si Si O O O O O O O Hf Hf O O O Hf O O O Hf O Hf Hf O O O O Hf O Hf O O Hf O Hf O Hf O O Hf O Hf O O O O O O Hf O O O O Hf Hf Hf O O O O O Hf O Hf O O O Hf Hf Hf O O Hf O Hf O O O O O O Be O Zr Be Zr Be Zr Zr O O O O O O O Be O O O", "tags": "01010100010011000111100111110000001010000111001100110011100000001111001121211112211112222111111121111222212212222111221122211112121121122122112111111111111111111111", "positions_angstrom": [[1.491, 1.993, 8.67], [2.428, 4.038, 10.22], [9.067, 2.102, 5.164], [6.67, 8.834, 10.468], [9.126, 8.83, 7.322], [0.719, 9.694, 14.683], [10.117, 4.784, 8.046], [3.852, 3.66, 6.333], [1.049, 8.034, 7.389], [5.234, 8.504, 9.9], [8.272, 7.332, 5.322], [5.706, 0.946, 7.891], [7.437, 2.179, 9.562], [0.211, 10.222, 8.615], [5.2, 6.271, 6.948], [8.322, 10.027, 5.127], [3.523, 3.583, 7.894], [0.693, 0.866, 9.613], [2.451, 4.316, 11.808], [3.462, 3.191, 12.512], [9.123, 8.719, 12.092], [2.605, 4.09, 5.421], [10.39, 8.672, 8.325], [1.66, 0.115, 10.678], [9.595, 6.184, 11.644], [8.469, 2.2, 10.855], [7.888, 9.144, 13.074], [10.044, 4.7, 11.215], [1.323, 4.971, 5.796], [8.034, 4.657, 5.518], [4.728, 7.453, 5.942], [4.507, 6.543, 8.395], [7.152, 0.854, 8.643], [3.943, 8.838, 6.238], [2.719, 8.134, 10.115], [4.949, 4.838, 6.244], [10.296, 4.741, 9.623], [9.481, 3.463, 7.342], [6.614, 1.457, 5.446], [8.233, 0.871, 7.424], [0.058, 4.29, 5.056], [7.28, 10.078, 9.615], [2.941, 5.748, 12.258], [3.964, 7.956, 9.075], [1.112, 4.947, 7.424], [1.286, 8.006, 5.776], [9.883, 1.495, 10.42], [4.08, 2.101, 10.058], [4.82, 10.1, 5.811], [6.773, 6.34, 7.209], [8.812, 3.69, 11.386], [10.179, 7.884, 9.709], [9.26, 3.594, 5.725], [5.319, 1.043, 6.301], [2.894, 2.85, 9.192], [7.669, 7.555, 10.33], [2.327, 9.241, 11.29], [9.29, 6.03, 7.407], [9.034, 8.709, 5.698], [0.013, 8.662, 5.048], [8.076, 6.075, 6.325], [2.578, 8.879, 5.388], [1.52, 6.485, 5.299], [8.101, 0.973, 5.801], [6.605, 9.224, 12.058], [1.008, 8.284, 13.868], [9.181, 7.578, 10.942], [1.218, 8.528, 12.267], [3.565, 8.89, 7.817], [4.25, 2.17, 5.905], [1.876, 2.217, 14.19], [7.426, 1.675, 11.981], [6.81, 5.372, 22.245], [6.533, 10.153, 18.787], [4.098, 5.609, 22.345], [2.298, 8.521, 18.474], [2.529, 1.746, 17.112], [1.363, 10.465, 18.805], [6.456, 4.602, 18.835], [4.214, 1.706, 22.385], [8.122, 0.257, 22.387], [9.408, 0.38, 17.779], [0.038, 5.16, 20.426], [8.771, 7.52, 18.796], [3.845, 4.153, 15.054], [6.879, 7.299, 21.559], [1.316, 3.565, 20.776], [5.176, 7.322, 22.778], [10.396, 3.489, 22.364], [0.729, 4.499, 16.162], [8.741, 2.986, 17.663], [7.168, 1.913, 14.159], [3.622, 4.537, 17.828], [9.326, 10.341, 15.82], [8.047, 1.481, 20.036], [2.59, 9.433, 16.712], [9.472, 9.079, 22.18], [2.669, 6.539, 19.366], [1.754, 5.306, 17.745], [7.614, 8.054, 14.236], [7.483, 1.256, 18.031], [7.938, 8.057, 22.952], [8.225, 6.182, 20.414], [9.088, 5.109, 21.939], [5.605, 1.956, 20.952], [4.321, 2.854, 16.777], [2.628, 2.115, 21.303], [4.808, 5.396, 20.53], [0.366, 7.499, 18.88], [2.244, 5.021, 21.782], [2.893, 10.498, 22.544], [8.397, 9.012, 20.47], [6.3, 3.877, 20.797], [8.928, 8.542, 16.743], [3.133, 9.342, 20.22], [1.314, 3.534, 18.754], [10.171, 6.769, 22.425], [4.087, 8.936, 22.015], [4.871, 6.165, 18.486], [2.496, 0.506, 15.447], [4.545, 3.656, 22.86], [5.406, 0.016, 22.505], [7.933, 3.296, 21.843], [7.648, 5.356, 15.185], [6.289, 3.349, 15.815], [7.561, 4.414, 17.144], [0.228, 1.419, 15.948], [9.299, 1.801, 21.722], [6.673, 7.383, 18.781], [0.12, 0.351, 22.332], [2.474, 6.929, 16.848], [5.209, 2.286, 11.752], [6.742, 0.116, 20.879], [8.778, 6.98, 15.432], [8.802, 6.036, 17.401], [2.791, 7.349, 22.241], [1.601, 0.219, 20.811], [5.359, 6.161, 16.514], [1.208, 6.826, 21.033], [5.712, 8.77, 20.612], [0.221, 1.795, 20.21], [4.1, 1.717, 15.112], [0.75, 8.795, 21.148], [7.556, 0.881, 15.984], [4.437, 8.192, 18.08], [3.322, 6.686, 13.351], [5.685, 2.152, 17.992], [0.553, 1.675, 18.037], [4.458, 10.108, 13.268], [5.607, 5.04, 14.605], [5.814, 8.746, 18.892], [0.274, 3.158, 14.796], [3.931, 7.894, 15.765], [0.793, 4.186, 12.195], [4.699, 6.791, 14.066], [3.608, 9.661, 12.116], [10.362, 7.224, 14.32], [8.309, 0.005, 13.858], [2.418, 7.564, 14.277], [6.053, 3.551, 13.161], [3.366, 2.878, 14.174], [4.066, 9.667, 14.719], [5.331, 0.901, 13.068], [8.905, 2.81, 14.25]]}, "structure_after_r2SCAN": {"cell_angstrom": [10.5, 10.5, 28.0], "elements": "O O O Si O O Si Si O O O O O O Si O O Si Si O O O Si O O Si Si Si Si O O O Si Si O O O O O O O O O Si O Si O O O O O O Si Si Si O Si O Si O Si O O Si O Si Si O O O O O O O Hf Hf O O O Hf O O O Hf O Hf Hf O O O O Hf O Hf O O Hf O Hf O Hf O O Hf O Hf O O O O O O Hf O O O O Hf Hf Hf O O O O O Hf O Hf O O O Hf Hf Hf O O Hf O Hf O O O O O O Be O Zr Be Zr Be Zr Zr O O O O O O O Be O O O", "tags": "01010100010011000111100111110000001010000111001100110011100000001111001121211112211112222111111121111222212212222111221122211112121121122122112111111111111111111111", "positions_angstrom": [[1.491, 1.993, 8.67], [2.376, 4.026, 10.166], [9.067, 2.102, 5.164], [6.643, 8.822, 10.422], [9.126, 8.83, 7.322], [0.608, 9.627, 14.556], [10.117, 4.784, 8.046], [3.852, 3.66, 6.333], [1.049, 8.034, 7.389], [5.2, 8.529, 9.867], [8.272, 7.332, 5.322], [5.706, 0.946, 7.891], [7.428, 2.202, 9.519], [0.203, 10.221, 8.618], [5.2, 6.271, 6.948], [8.322, 10.027, 5.127], [3.523, 3.583, 7.894], [0.68, 0.875, 9.607], [2.4, 4.292, 11.748], [3.39, 3.149, 12.42], [9.075, 8.733, 12.013], [2.605, 4.09, 5.421], [10.39, 8.672, 8.325], [1.642, 0.12, 10.672], [9.525, 6.179, 11.622], [8.439, 2.203, 10.824], [7.845, 9.158, 12.992], [9.99, 4.702, 11.196], [1.323, 4.971, 5.796], [8.034, 4.657, 5.518], [4.728, 7.453, 5.942], [4.507, 6.543, 8.395], [7.152, 0.854, 8.643], [3.943, 8.838, 6.238], [2.675, 8.109, 10.07], [4.949, 4.838, 6.244], [10.281, 4.744, 9.619], [9.481, 3.463, 7.342], [6.614, 1.457, 5.446], [8.233, 0.871, 7.424], [0.058, 4.29, 5.056], [7.28, 10.078, 9.606], [2.885, 5.732, 12.156], [3.94, 7.946, 9.063], [1.112, 4.947, 7.424], [1.286, 8.006, 5.776], [9.866, 1.51, 10.403], [4.049, 2.071, 9.997], [4.82, 10.1, 5.811], [6.773, 6.34, 7.209], [8.762, 3.694, 11.354], [10.156, 7.855, 9.682], [9.26, 3.594, 5.725], [5.319, 1.043, 6.301], [2.871, 2.84, 9.164], [7.625, 7.534, 10.274], [2.272, 9.213, 11.24], [9.29, 6.03, 7.407], [9.034, 8.709, 5.698], [0.013, 8.662, 5.048], [8.076, 6.075, 6.325], [2.578, 8.879, 5.388], [1.52, 6.485, 5.299], [8.101, 0.973, 5.801], [6.547, 9.2, 12.008], [0.916, 8.222, 13.755], [9.136, 7.566, 10.893], [1.13, 8.478, 12.155], [3.565, 8.89, 7.817], [4.25, 2.17, 5.905], [1.786, 2.115, 14.031], [7.376, 1.668, 11.913], [6.633, 5.284, 22.06], [6.361, 10.071, 18.595], [3.921, 5.521, 22.16], [2.135, 8.463, 18.3], [2.401, 1.685, 16.95], [1.196, 10.391, 18.617], [6.303, 4.538, 18.663], [4.038, 1.619, 22.199], [7.945, 0.17, 22.202], [9.259, 0.33, 17.624], [-0.144, 5.067, 20.236], [8.615, 7.475, 18.616], [3.72, 4.099, 14.911], [6.703, 7.212, 21.374], [1.139, 3.477, 20.591], [5.0, 7.234, 22.593], [10.219, 3.402, 22.179], [0.608, 4.434, 15.975], [8.591, 2.921, 17.514], [7.062, 1.906, 14.085], [3.456, 4.477, 17.664], [9.213, 10.283, 15.686], [7.87, 1.396, 19.863], [2.458, 9.359, 16.546], [9.296, 8.992, 21.995], [2.511, 6.469, 19.198], [1.586, 5.263, 17.583], [7.592, 8.086, 14.168], [7.316, 1.183, 17.869], [7.762, 7.97, 22.766], [8.048, 6.094, 20.229], [8.911, 5.021, 21.754], [5.428, 1.868, 20.766], [4.171, 2.804, 16.637], [2.452, 2.028, 21.118], [4.632, 5.308, 20.345], [0.219, 7.4, 18.713], [2.067, 4.934, 21.597], [2.716, 10.41, 22.359], [8.22, 8.925, 20.285], [6.123, 3.79, 20.612], [8.824, 8.47, 16.625], [2.962, 9.272, 20.039], [1.165, 3.47, 18.572], [9.994, 6.681, 22.24], [3.911, 8.848, 21.829], [4.708, 6.082, 18.323], [2.404, 0.442, 15.3], [4.368, 3.569, 22.674], [5.229, -0.071, 22.32], [7.756, 3.208, 21.658], [7.498, 5.35, 15.04], [6.17, 3.306, 15.67], [7.439, 4.359, 16.993], [0.094, 1.362, 15.78], [9.123, 1.713, 21.536], [6.525, 7.313, 18.597], [-0.056, 0.264, 22.147], [2.327, 6.866, 16.69], [5.178, 2.264, 11.663], [6.565, 0.028, 20.694], [8.7, 6.909, 15.312], [8.697, 5.956, 17.251], [2.614, 7.262, 22.055], [1.425, 0.132, 20.626], [5.194, 6.094, 16.36], [1.031, 6.739, 20.848], [5.536, 8.683, 20.426], [0.043, 1.717, 20.022], [4.005, 1.661, 14.977], [0.573, 8.708, 20.962], [7.414, 0.808, 15.842], [4.285, 8.118, 17.924], [3.268, 6.705, 13.216], [5.536, 2.106, 17.854], [0.406, 1.624, 17.855], [4.428, 10.066, 13.202], [5.473, 5.016, 14.459], [5.653, 8.662, 18.725], [0.19, 3.104, 14.599], [3.834, 7.848, 15.655], [0.739, 4.166, 12.17], [4.641, 6.787, 13.915], [3.547, 9.582, 12.092], [10.29, 7.141, 14.203], [8.264, 0.03, 13.734], [2.345, 7.545, 14.148], [5.969, 3.553, 13.027], [3.266, 2.81, 14.049], [4.037, 9.626, 14.648], [5.273, 0.871, 12.962], [8.794, 2.81, 14.16]]}, "run_times": ["melt and quench of 2 cells with the learned potential PET-MAD, 64 runs (164 atoms): 2,131 to 5,766 s each on 4 vCPUs (AMD EPYC, Intel Xeon).", "r²SCAN relaxation, 128 runs (164 atoms): 101 to 643 s each on 16 vCPUs (AMD EPYC, Intel Xeon).", "HSE06 single point, 4 runs (164 atoms): 531 to 794 s each on 16 vCPUs (AMD EPYC, Intel Xeon)."]}